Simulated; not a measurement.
{"formula": "Rb2PuCl6", "space_group": "P6_3mc", "property": "phonon spectrum", "method": {"name": "harmonic phonons by finite displacements in r²SCAN+rVV10", "program": "The DFT code for the forces and phonopy 4.13 for the interpolation, with our own scripts for the force constants and sums"}, "notes": ["The force constants are from frozen waves at 6 distinct wavevectors, on a superlattice that is at least 14 Å across.", "Its magnetic state has less symmetry than its space group, as has any distortion that comes with it, which can split modes, and where it makes two kinds of one named point, the softer is listed.", "The LO–TO splitting is from Born charges and ε∞ found by perturbation theory with PBEsol+U, on the crystal as relaxed in PBEsol+U, with a U of 4 eV on Pu, so the longitudinal modes and the highest frequency are less sure than the rest.", "The zone's boundary is listed only where a wave doubles the cell.", "The dispersion's lines are in the reciprocal axes of the conventional cell, and run from Γ up to the wave that doubles the primitive cell. A point with * is interpolated, which is least sure for the lowest branches, and can make a real mode imaginary. At ζ = 0 the longitudinal modes have their shift for that direction. The moments make some equivalent directions unlike. Each line is only one of those, and its indices don't say which.", "A negative frequency is an imaginary one.", "The vibrations are calculated without spin–orbit coupling, which can shift them with such heavy atoms.", "We haven't tested the vibrations of any compound of Np, Pu, Am or Cm against measurement.", "The remaining notes are on the crystal's structure and ground state.", "A partly filled 5f shell has several states in r²SCAN, and a calculation can end in one that is up to 0.1 eV per atom above the lowest, with another gap and another ranking of the magnetic orders.", "r²SCAN puts the filled 5f levels of plutonium too high and the empty ones too low, so the real gap may be much wider than r²SCAN's, as it was by 1.5 to 2 eV in our tests of three dioxides.", "r²SCAN+rVV10 can choose the wrong magnetic order, or give one to a crystal that really has none."], "caution": "Some of these results are doubtful; see the notes after them.", "structure": {"cell": {"a": 7.292, "c": 11.59}, "sites": [["Rb", "2a", 0, 0, 0], ["Rb", "2b", "1/3", "2/3", 0.2487], ["Pu", "2b", "1/3", "2/3", 0.8659], ["Cl", "6c", 0.1592, 0.8408, 0.748], ["Cl", "6c", 0.5001, 0.4999, 0.9958]], "relaxed_in": "r²SCAN+rVV10", "starting_structure": "a calculated one from the Materials Project"}, "values": {"has_imaginary_modes": null, "most_imaginary_frequency_cm-1": null, "most_imaginary_at": null, "highest_frequency_cm-1": null, "optical_frequencies_at_gamma_cm-1": null, "frequencies_at_zone_boundary_cm-1": null, "dispersion_cm-1": null, "density_of_states": null, "mean_frequency_cm-1": null, "zero_point_energy_meV_per_atom": null, "vibrational_entropy_J_per_K_mol_atoms": null, "isochoric_heat_capacity_J_per_K_mol_atoms": null}, "ground_state": {"method": "r²SCAN+rVV10", "program": "dft", "energy_above_hull_meV_per_atom": 0, "magnetic_order": "ferromagnetic", "kind_of_order_is_decided_in_this_method": false}, "notes_on_the_results": {"notes": ["Harmonic force constants are symmetric, but those from this crystal's frozen waves depart from that by up to 4.4 eV/Å², where under 0.01 is usual. So the waves' forces are unsound, perhaps because the electrons didn't keep one state as the atoms moved, and they don't show whether the crystal would distort. None of the spectrum's numbers counts as a value.", "There are imaginary modes at 6 of the 6 wavevectors that were calculated. The lowest calculated mode is 538i cm⁻¹ at M. It has 99% of its kinetic energy on Cl, and moves the atoms mostly perpendicular to c. Cl moves furthest.", "The optical frequencies at Γ are without the shift of the longitudinal modes, which takes none above the highest.", "The sums over the modes don't count as values, since they need every mode to be real. With every imaginary mode, which is 14.6% of all, taken as a real one of the same size, the sums over the zone give a mean frequency of 146 cm⁻¹, a zero-point energy of 27.2 meV per atom, and at 298 K an entropy of 41.4 and a heat capacity of 23.5 J/(K·mol of atoms). The lowest gap in the spectrum runs from 221 to 244 cm⁻¹.", "In a magnet with a gap, an imaginary mode of over half the spectrum's highest frequency may mean that the electrons' calculated state is itself unstable, or nearly so, to another order of charges or orbitals. Its size may then be far off, and it needn't show that the real crystal distorts.", "The forces are those of its calculated ferromagnetic order at 0 K.", "The remaining notes are on the crystal's structure and ground state.", "The ground state's moments on plutonium are the spins alone, without the orbital moments that spin–orbit coupling brings. The real moments on plutonium, and their order, may be quite different, or they may vanish.", "The magnetic order is undecided, since the lowest states are too close to rank with confidence.", "A distortion to a lower symmetry strains the crystal by up to 0.7% and shifts atoms by up to 0.02 Å, which is averaged out in the structure that is given."], "on_the_method": {"known_error": "This calculation's forces are unsound, so the errors that the method had in our tests don't apply to it."}}, "run_times": {"this_property": ["r²SCAN+rVV10 single point, 60 runs (spin-polarised): from 3.3 min (18 atoms, 64 k-points) to 80 min (36 atoms, 32 k-points) on 16 vCPUs (AMD EPYC), summing to 42 h.", "r²SCAN+rVV10 single point, 75 runs (36 atoms, 32 k-points, spin-polarised): 19 to 55 min each on 32 vCPUs, summing to 37 h.", "r²SCAN+rVV10 single point, with its SCF unconverged, 23 runs (36 atoms, 32 k-points, spin-polarised): 34 to 82 min each on 16 vCPUs (AMD EPYC), summing to 20 h.", "PBEsol+U single point, 2 runs (36 atoms, 12 k-points, spin-polarised): 3.5 to 3.8 min each on 4 vCPUs (AMD EPYC).", "PBEsol+U single point, 2 runs (spin-polarised): 37 s (18 atoms, 96 k-points) and 3.0 min (36 atoms, 54 k-points) on 16 vCPUs (AMD EPYC).", "PBEsol+U search for the lowest filling of the orbitals (36 atoms, 4 k-points, spin-polarised, light settings): 12 min on 4 vCPUs (AMD EPYC).", "PBEsol+U relaxation (36 atoms, 12 k-points, spin-polarised, 5 steps): 2.5 min on 16 vCPUs (AMD EPYC).", "PBEsol+U single point with band energies, 3 runs (18 atoms, 96 k-points, spin-polarised): from 51 s (bands at 10 k-points) to 70 s (bands at 42 k-points) on 16 vCPUs (AMD EPYC), summing to 3.0 min.", "PBEsol+U DFPT permittivity and Born charges with their ground state (18 atoms, 32 k-points, spin-polarised): 4.8 min on 16 vCPUs (AMD EPYC).", "phonopy, phonon spectrum and thermal properties from given force constants (18 atoms): 3 s on 4 vCPUs (AMD EPYC).", "phonopy, phonon density of states from given force constants (18 atoms): 2 s on 4 vCPUs (AMD EPYC).", "phonopy, phonon dispersion from given force constants (18 atoms): 1 s on 4 vCPUs (AMD EPYC).", "Together these used 2183 vCPU-hours."]}}